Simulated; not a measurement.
{"material": "amorphous Nb₀.₉Zr₀.₁O₂.₄₅ on GaN", "family": "amorphous insulators on GaN and silicon carbide", "design": {"channel": "GaN", "host": "Nb", "guest": "Zr", "share": 0.1, "nitrogen": 0}, "what": "one periodic stack of amorphous Nb₀.₉Zr₀.₁O₂.₄₅ and GaN(0001), with two interfaces", "formula": "Ga120Nb28Zr3H18N120O85", "method": "Quenched from the melt with the learned potential PET-MAD, and partly relaxed in r²SCAN with the channel's inner planes held. The barriers use this stack's line-up, HSE06 edges for the channel, and dielectric-dependent PBE0 edges for the vibrating glass. The channel is two mirrored halves, whose backs are capped with hydrogen and face each other across a gap.", "check_against_measurements": {"summary": "Barriers for holes were compared with 18 photoemission values from three groups, mostly of simple oxides on GaN. A change of insulator within one group's values was 0.63 eV off, against 1.03 eV for predicting no change, but among the metal oxides alone it was hardly better than predicting no change. Barriers for electrons failed the same check (1.6 eV off, no better than no change), and oxynitrides, the interface's own dipole and the other properties are unchecked.", "properties": {"barrier for holes": {"bar": "missed, with an error in a change of 0.63 eV, where 0.5 was allowed and predicting no change gives 1.03", "least_change_taken_as_resolved": "0.65 eV"}}, "failed": {"barrier for electrons": "an error in a change of 1.63 eV, against a bar of 0.50 and 1.60 for predicting no change"}}, "known_limit": "Against 12 measured cases on GaN and SiC, ten of this method's conduction edges were within about 0.8 eV, as often high as low. MgO's was about 3 eV too low, and that of an oxide of Al and Ti 1.5 eV too high. So a change in the barrier for electrons between insulators was no better than predicting none.", "caveats": ["By our own rule, a cell is partly crystallised if its cations' strongest Bragg peak is over half a perfect crystal's. Glassy ones have 0.15 to 0.4 of it, and some lie between.", "The hybrid's gaps of these glasses can miss those of real films by about 2 eV either way. Silica's is 9.9 eV against a measured 8.9 (Afanas'ev and Stesmans, 2000), and MgO's barriers on GaN are 2.3 eV for holes and 0.1 for electrons, against a measured 1.2 and 2.8 (Supardan and colleagues, 2019)."], "quench_ps": 14.4, "partly_crystallised": false, "strongest_bragg_peak_of_the_cations": 0.367, "barriers_ev": {"electrons": 0.963, "holes": 1.262}, "r2scan_gap_at_one_k_point_ev": 2.426, "largest_force_left_ev_angstrom": 0.311, "structure_from_learned_potential": {"lattice_angstrom": [[9.567, 5.524, 0.0], [-9.567, 5.524, 0.0], [0.0, 0.0, 50.386]], "sites_fractional": [["Ga", 0.9963, 0.4957, 0.556], ["Ga", 0.1666, 0.8323, 0.5562], ["Ga", 0.9972, 0.9995, 0.5558], ["Ga", 0.1654, 0.3351, 0.5572], ["Ga", 0.3325, 0.6686, 0.5538], ["Ga", 0.3334, 0.1701, 0.5567], ["Ga", 0.5027, 0.5006, 0.5604], ["Ga", 0.6654, 0.8385, 0.5559], ["Ga", 0.4991, 0.0027, 0.5555], ["Ga", 0.6644, 0.3332, 0.5566], ["Ga", 0.8342, 0.6656, 0.558], ["Ga", 0.8356, 0.1693, 0.5582], ["N", 0.1619, 0.6639, 0.5433], ["N", 0.3302, 0.001, 0.5442], ["N", 0.1644, 0.1677, 0.5447], ["N", 0.3365, 0.5002, 0.5453], ["N", 0.5001, 0.8365, 0.5423], ["N", 0.4999, 0.3368, 0.5438], ["N", 0.6677, 0.6691, 0.5461], ["N", 0.8325, 0.0029, 0.5435], ["N", 0.6689, 0.1684, 0.5445], ["N", 0.8311, 0.4992, 0.544], ["N", 0.9993, 0.8328, 0.5444], ["N", 0.9995, 0.333, 0.5436], ["Ga", 0.1655, 0.6661, 0.5048], ["Ga", 0.3328, 0.0003, 0.5053], ["Ga", 0.1664, 0.167, 0.5056], ["Ga", 0.3345, 0.4992, 0.5059], ["Ga", 0.5008, 0.8343, 0.5044], ["Ga", 0.5003, 0.3345, 0.5056], ["Ga", 0.6664, 0.6663, 0.5063], ["Ga", 0.833, 0.0008, 0.5052], ["Ga", 0.6678, 0.1673, 0.5056], ["Ga", 0.8328, 0.4998, 0.5054], ["Ga", 0.9995, 0.8328, 0.5055], ["Ga", 0.9997, 0.3329, 0.5053], ["N", 0.0, 0.5, 0.4926], ["N", 0.1667, 0.8333, 0.4926], ["N", 0.0, 0.0, 0.4926], ["N", 0.1667, 0.3333, 0.4926], ["N", 0.3333, 0.6667, 0.4926], ["N", 0.3333, 0.1667, 0.4926], ["N", 0.5, 0.5, 0.4926], ["N", 0.6667, 0.8333, 0.4926], ["N", 0.5, 0.0, 0.4926], ["N", 0.6667, 0.3333, 0.4926], ["N", 0.8333, 0.6667, 0.4926], ["N", 0.8333, 0.1667, 0.4926], ["Ga", 0.0, 0.5, 0.4538], ["Ga", 0.1667, 0.8333, 0.4538], ["Ga", 0.0, 0.0, 0.4538], ["Ga", 0.1667, 0.3333, 0.4538], ["Ga", 0.3333, 0.6667, 0.4538], ["Ga", 0.3333, 0.1667, 0.4538], ["Ga", 0.5, 0.5, 0.4538], ["Ga", 0.6667, 0.8333, 0.4538], ["Ga", 0.5, 0.0, 0.4538], ["Ga", 0.6667, 0.3333, 0.4538], ["Ga", 0.8333, 0.6667, 0.4538], ["Ga", 0.8333, 0.1667, 0.4538], ["N", 0.1667, 0.6667, 0.4411], ["N", 0.3333, 1.0, 0.4411], ["N", 0.1667, 0.1667, 0.4411], ["N", 0.3333, 0.5, 0.4411], ["N", 0.5, 0.8333, 0.4411], ["N", 0.5, 0.3333, 0.4411], ["N", 0.6667, 0.6667, 0.4411], ["N", 0.8333, 1.0, 0.4411], ["N", 0.6667, 0.1667, 0.4411], ["N", 0.8333, 0.5, 0.4411], ["N", 0.0, 0.8333, 0.4411], ["N", 1.0, 0.3333, 0.4411], ["Ga", 0.1667, 0.6667, 0.4022], ["Ga", 0.3333, 1.0, 0.4022], ["Ga", 0.1667, 0.1667, 0.4022], ["Ga", 0.3333, 0.5, 0.4022], ["Ga", 0.5, 0.8333, 0.4022], ["Ga", 0.5, 0.3333, 0.4022], ["Ga", 0.6667, 0.6667, 0.4022], ["Ga", 0.8333, 1.0, 0.4022], ["Ga", 0.6667, 0.1667, 0.4022], ["Ga", 0.8333, 0.5, 0.4022], ["Ga", 0.0, 0.8333, 0.4022], ["Ga", 1.0, 0.3333, 0.4022], ["N", 0.0, 0.5, 0.3895], ["N", 0.1667, 0.8333, 0.3895], ["N", 0.0, 0.0, 0.3895], ["N", 0.1667, 0.3333, 0.3895], ["N", 0.3333, 0.6667, 0.3895], ["N", 0.3333, 0.1667, 0.3895], ["N", 0.5, 0.5, 0.3895], ["N", 0.6667, 0.8333, 0.3895], ["N", 0.5, 0.0, 0.3895], ["N", 0.6667, 0.3333, 0.3895], ["N", 0.8333, 0.6667, 0.3895], ["N", 0.8333, 0.1667, 0.3895], ["Ga", 0.0, 0.5, 0.3507], ["Ga", 0.1667, 0.8333, 0.3507], ["Ga", 0.0, 0.0, 0.3507], ["Ga", 0.1667, 0.3333, 0.3507], ["Ga", 0.3333, 0.6667, 0.3507], ["Ga", 0.3333, 0.1667, 0.3507], ["Ga", 0.5, 0.5, 0.3507], ["Ga", 0.6667, 0.8333, 0.3507], ["Ga", 0.5, 0.0, 0.3507], ["Ga", 0.6667, 0.3333, 0.3507], ["Ga", 0.8333, 0.6667, 0.3507], ["Ga", 0.8333, 0.1667, 0.3507], ["N", 0.1667, 0.6667, 0.338], ["N", 0.3333, 1.0, 0.338], ["N", 0.1667, 0.1667, 0.338], ["N", 0.3333, 0.5, 0.338], ["N", 0.5, 0.8333, 0.338], ["N", 0.5, 0.3333, 0.338], ["N", 0.6667, 0.6667, 0.338], ["N", 0.8333, 1.0, 0.338], ["N", 0.6667, 0.1667, 0.338], ["N", 0.8333, 0.5, 0.338], ["N", 0.0, 0.8333, 0.338], ["N", 1.0, 0.3333, 0.338], ["H", 0.3333, 1.0, 0.3177], ["H", 0.1667, 0.1667, 0.3177], ["H", 0.3333, 0.5, 0.3177], ["H", 0.5, 0.8333, 0.3177], ["H", 0.6667, 0.6667, 0.3177], ["H", 0.6667, 0.1667, 0.3177], ["H", 0.8333, 0.5, 0.3177], ["H", 0.0, 0.8333, 0.3177], ["H", 1.0, 0.3333, 0.3177], ["Ga", 0.9962, 0.5017, 0.9967], ["Ga", 0.1707, 0.836, 0.9985], ["Ga", 0.0062, 0.0029, 0.0026], ["Ga", 0.1716, 0.3408, 0.9988], ["Ga", 0.3371, 0.6716, 0.9995], ["Ga", 0.3376, 0.1712, 0.0008], ["Ga", 0.5021, 0.5076, 0.0001], ["Ga", 0.6751, 0.8398, 0.0018], ["Ga", 0.5062, 0.0029, 0.0029], ["Ga", 0.6675, 0.3366, 1.0], ["Ga", 0.8335, 0.6665, 0.9999], ["Ga", 0.8384, 0.1668, 0.9979], ["N", 0.1654, 0.6665, 0.0109], ["N", 0.3354, 0.002, 0.0134], ["N", 0.1723, 0.1746, 0.0126], ["N", 0.335, 0.5045, 0.0131], ["N", 0.5047, 0.8346, 0.0132], ["N", 0.5023, 0.3398, 0.0125], ["N", 0.6702, 0.67, 0.0135], ["N", 0.8403, 0.0062, 0.014], ["N", 0.6748, 0.1724, 0.0122], ["N", 0.8348, 0.5017, 0.0128], ["N", 0.003, 0.8323, 0.0122], ["N", 0.002, 0.3378, 0.0104], ["Ga", 0.1658, 0.6661, 0.0504], ["Ga", 0.3327, 0.9997, 0.0517], ["Ga", 0.1681, 0.1688, 0.0515], ["Ga", 0.3335, 0.5005, 0.0514], ["Ga", 0.5002, 0.8325, 0.0519], ["Ga", 0.5007, 0.3346, 0.0514], ["Ga", 0.6672, 0.6667, 0.0517], ["Ga", 0.834, 0.0014, 0.0521], ["Ga", 0.669, 0.1683, 0.0513], ["Ga", 0.8342, 0.5004, 0.0512], ["Ga", 0.0004, 0.8322, 0.0513], ["Ga", 0.0002, 0.3343, 0.0502], ["N", 0.0, 0.5, 0.0642], ["N", 0.1667, 0.8333, 0.0642], ["N", 0.0, 0.0, 0.0642], ["N", 0.1667, 0.3333, 0.0642], ["N", 0.3333, 0.6667, 0.0642], ["N", 0.3333, 0.1667, 0.0642], ["N", 0.5, 0.5, 0.0642], ["N", 0.6667, 0.8333, 0.0642], ["N", 0.5, 0.0, 0.0642], ["N", 0.6667, 0.3333, 0.0642], ["N", 0.8333, 0.6667, 0.0642], ["N", 0.8333, 0.1667, 0.0642], ["Ga", 0.0, 0.5, 0.1031], ["Ga", 0.1667, 0.8333, 0.1031], ["Ga", 0.0, 0.0, 0.1031], ["Ga", 0.1667, 0.3333, 0.1031], ["Ga", 0.3333, 0.6667, 0.1031], ["Ga", 0.3333, 0.1667, 0.1031], ["Ga", 0.5, 0.5, 0.1031], ["Ga", 0.6667, 0.8333, 0.1031], ["Ga", 0.5, 0.0, 0.1031], ["Ga", 0.6667, 0.3333, 0.1031], ["Ga", 0.8333, 0.6667, 0.1031], ["Ga", 0.8333, 0.1667, 0.1031], ["N", 0.1667, 0.6667, 0.1158], ["N", 0.3333, 1.0, 0.1158], ["N", 0.1667, 0.1667, 0.1158], ["N", 0.3333, 0.5, 0.1158], ["N", 0.5, 0.8333, 0.1158], ["N", 0.5, 0.3333, 0.1158], ["N", 0.6667, 0.6667, 0.1158], ["N", 0.8333, 1.0, 0.1158], ["N", 0.6667, 0.1667, 0.1158], ["N", 0.8333, 0.5, 0.1158], ["N", 0.0, 0.8333, 0.1158], ["N", 1.0, 0.3333, 0.1158], ["Ga", 0.1667, 0.6667, 0.1546], ["Ga", 0.3333, 1.0, 0.1546], ["Ga", 0.1667, 0.1667, 0.1546], ["Ga", 0.3333, 0.5, 0.1546], ["Ga", 0.5, 0.8333, 0.1546], ["Ga", 0.5, 0.3333, 0.1546], ["Ga", 0.6667, 0.6667, 0.1546], ["Ga", 0.8333, 1.0, 0.1546], ["Ga", 0.6667, 0.1667, 0.1546], ["Ga", 0.8333, 0.5, 0.1546], ["Ga", 0.0, 0.8333, 0.1546], ["Ga", 1.0, 0.3333, 0.1546], ["N", 0.0, 0.5, 0.1673], ["N", 0.1667, 0.8333, 0.1673], ["N", 0.0, 0.0, 0.1673], ["N", 0.1667, 0.3333, 0.1673], ["N", 0.3333, 0.6667, 0.1673], ["N", 0.3333, 0.1667, 0.1673], ["N", 0.5, 0.5, 0.1673], ["N", 0.6667, 0.8333, 0.1673], ["N", 0.5, 0.0, 0.1673], ["N", 0.6667, 0.3333, 0.1673], ["N", 0.8333, 0.6667, 0.1673], ["N", 0.8333, 0.1667, 0.1673], ["Ga", 0.0, 0.5, 0.2062], ["Ga", 0.1667, 0.8333, 0.2062], ["Ga", 0.0, 0.0, 0.2062], ["Ga", 0.1667, 0.3333, 0.2062], ["Ga", 0.3333, 0.6667, 0.2062], ["Ga", 0.3333, 0.1667, 0.2062], ["Ga", 0.5, 0.5, 0.2062], ["Ga", 0.6667, 0.8333, 0.2062], ["Ga", 0.5, 0.0, 0.2062], ["Ga", 0.6667, 0.3333, 0.2062], ["Ga", 0.8333, 0.6667, 0.2062], ["Ga", 0.8333, 0.1667, 0.2062], ["N", 0.1667, 0.6667, 0.2189], ["N", 0.3333, 1.0, 0.2189], ["N", 0.1667, 0.1667, 0.2189], ["N", 0.3333, 0.5, 0.2189], ["N", 0.5, 0.8333, 0.2189], ["N", 0.5, 0.3333, 0.2189], ["N", 0.6667, 0.6667, 0.2189], ["N", 0.8333, 1.0, 0.2189], ["N", 0.6667, 0.1667, 0.2189], ["N", 0.8333, 0.5, 0.2189], ["N", 0.0, 0.8333, 0.2189], ["N", 1.0, 0.3333, 0.2189], ["H", 0.3333, 1.0, 0.2391], ["H", 0.1667, 0.1667, 0.2391], ["H", 0.3333, 0.5, 0.2391], ["H", 0.5, 0.8333, 0.2391], ["H", 0.6667, 0.6667, 0.2391], ["H", 0.6667, 0.1667, 0.2391], ["H", 0.8333, 0.5, 0.2391], ["H", 0.0, 0.8333, 0.2391], ["H", 1.0, 0.3333, 0.2391], ["O", 0.3601, 0.447, 0.9088], ["Nb", 0.298, 0.6181, 0.6527], ["Nb", 0.9537, 0.9167, 0.7478], ["O", 0.2806, 0.8926, 0.8447], ["Nb", 0.8403, 0.9974, 0.6149], ["O", 0.062, 0.7357, 0.6978], ["O", 0.7789, 0.8335, 0.6337], ["O", 0.328, 0.1913, 0.9045], ["O", 0.7296, 0.6955, 0.8761], ["O", 0.3479, 0.7175, 0.5886], ["O", 0.4878, 0.9989, 0.592], ["Nb", 0.6812, 0.1716, 0.6493], ["O", 0.9567, 0.9774, 0.5918], ["O", 0.4643, 0.0514, 0.7642], ["O", 0.7125, 0.3859, 0.772], ["Nb", 0.8632, 0.1122, 0.7712], ["Nb", 0.6264, 0.1932, 0.7812], ["O", 0.8611, 0.6469, 0.5942], ["O", 0.5825, 0.4427, 0.6433], ["O", 0.2014, 0.5503, 0.9144], ["O", 0.7356, 0.1663, 0.7468], ["O", 0.123, 0.569, 0.6324], ["O", 0.9484, 0.4978, 0.9603], ["O", 0.5324, 0.1902, 0.8113], ["O", 0.0525, 0.952, 0.8851], ["Nb", 0.1644, 0.1489, 0.8881], ["O", 0.8537, 0.3197, 0.6394], ["O", 0.2043, 0.8603, 0.9619], ["O", 0.9293, 0.1865, 0.7029], ["O", 0.6624, 0.006, 0.6349], ["O", 0.7981, 0.98, 0.7422], ["O", 0.0773, 0.0886, 0.7345], ["O", 0.8648, 0.1768, 0.5947], ["Nb", 0.361, 0.0771, 0.8354], ["O", 0.1425, 0.2907, 0.8716], ["O", 0.9857, 0.5755, 0.7429], ["O", 0.5349, 0.3941, 0.8778], ["O", 0.3101, 0.3533, 0.7478], ["O", 0.4492, 0.6528, 0.627], ["O", 0.9641, 0.6069, 0.8027], ["Nb", 0.4758, 0.85, 0.6108], ["O", 0.2788, 0.786, 0.74], ["O", 0.5091, 0.0053, 0.9665], ["Nb", 0.7537, 0.0916, 0.7129], ["Nb", 0.0322, 0.3591, 0.6194], ["O", 0.7035, 0.3326, 0.9112], ["O", 0.4319, 0.5897, 0.8646], ["O", 0.7617, 0.6789, 0.6735], ["O", 0.9304, 0.9918, 0.782], ["O", 0.6707, 0.1589, 0.6867], ["O", 0.9829, 0.4815, 0.5933], ["O", 0.1557, 0.5695, 0.8509], ["Zr", 0.2342, 0.4949, 0.8782], ["O", 0.518, 0.1481, 0.8632], ["O", 0.6578, 0.8748, 0.5922], ["Nb", 0.3119, 0.5286, 0.9406], ["O", 0.3431, 0.2005, 0.5924], ["O", 0.105, 0.8812, 0.7567], ["O", 0.0294, 0.0076, 0.9661], ["O", 0.8337, 0.8483, 0.9224], ["Nb", 0.154, 0.2011, 0.6611], ["O", 0.5796, 0.636, 0.728], ["Nb", 0.0142, 0.6602, 0.6124], ["Nb", 0.498, 0.3127, 0.6141], ["O", 0.859, 0.1372, 0.962], ["O", 0.1476, 0.8031, 0.5931], ["O", 0.3406, 0.6753, 0.9629], ["O", 0.5036, 0.6367, 0.6727], ["O", 0.2613, 0.1442, 0.852], ["O", 0.5312, 0.1811, 0.6379], ["O", 0.5033, 0.556, 0.9644], ["Nb", 0.9638, 0.8017, 0.6787], ["O", 0.1566, 0.4802, 0.726], ["O", 0.7496, 0.1397, 0.7972], ["O", 0.8021, 0.6415, 0.9632], ["O", 0.6673, 0.3542, 0.9636], ["O", 0.1472, 0.358, 0.5933], ["O", 0.6391, 0.3223, 0.5928], ["Nb", 0.6654, 0.6931, 0.9432], ["O", 0.3018, 0.2302, 0.6431], ["O", 0.0612, 0.9955, 0.6704], ["O", 0.2406, 0.7709, 0.7958], ["O", 0.2544, 0.6526, 0.6862], ["Nb", 0.1535, 0.6456, 0.7198], ["O", 0.9846, 0.1586, 0.6366], ["Nb", 0.1603, 0.3027, 0.7307], ["O", 0.1996, 0.3784, 0.9622], ["Nb", 0.7983, 0.4831, 0.9404], ["O", 0.9265, 0.6408, 0.9117], ["O", 0.6607, 0.5446, 0.9219], ["O", 0.9922, 0.7312, 0.645], ["Nb", 0.5416, 0.5582, 0.8889], ["O", 0.179, 0.3997, 0.6484], ["Nb", 0.5271, 0.2309, 0.895], ["Zr", 0.611, 0.6282, 0.6386], ["O", 0.2159, 0.2821, 0.6941], ["O", 0.3587, 0.1615, 0.9644], ["Nb", 0.8729, 0.5722, 0.7707], ["O", 0.4459, 0.0551, 0.9151], ["O", 0.3583, 0.8082, 0.6415], ["O", 0.5381, 0.6931, 0.9186], ["O", 0.6586, 0.9067, 0.6982], ["Nb", 0.2713, 0.9094, 0.7729], ["Nb", 0.3685, 0.0146, 0.9495], ["Nb", 0.6505, 0.7294, 0.6997], ["O", 0.984, 0.7144, 0.8569], ["Nb", 0.9138, 0.755, 0.8871], ["O", 0.0214, 0.2686, 0.7618], ["Nb", 0.9115, 0.0228, 0.9435], ["Zr", 0.1204, 0.6997, 0.832], ["O", 0.7243, 0.8563, 0.9661], ["O", 0.2718, 0.0266, 0.8004], ["O", 0.8321, 0.7084, 0.7638], ["O", 0.0383, 0.137, 0.9168], ["O", 0.5266, 0.4942, 0.597], ["O", 0.873, 0.8284, 0.7127]]}, "structure_after_r2scan": {"lattice_angstrom": [[9.567, 5.524, 0.0], [-9.567, 5.524, 0.0], [0.0, 0.0, 50.386]], "sites_fractional": [["Ga", 0.9951, 0.4942, 0.5558], ["Ga", 0.166, 0.8308, 0.5559], ["Ga", 0.9968, 0.9979, 0.5563], ["Ga", 0.165, 0.3345, 0.557], ["Ga", 0.3343, 0.6668, 0.5553], ["Ga", 0.3328, 0.1662, 0.5572], ["Ga", 0.4971, 0.4951, 0.5579], ["Ga", 0.6646, 0.8362, 0.5567], ["Ga", 0.4982, 0.0004, 0.5555], ["Ga", 0.6634, 0.332, 0.5569], ["Ga", 0.8328, 0.6638, 0.5577], ["Ga", 0.8351, 0.1675, 0.5584], ["N", 0.1643, 0.6626, 0.5439], ["N", 0.33, 0.9983, 0.544], ["N", 0.1644, 0.1664, 0.5452], ["N", 0.3331, 0.4986, 0.5443], ["N", 0.5, 0.8346, 0.5428], ["N", 0.4981, 0.3316, 0.5432], ["N", 0.666, 0.6669, 0.5461], ["N", 0.832, 0.0009, 0.5439], ["N", 0.6682, 0.1667, 0.5449], ["N", 0.8302, 0.498, 0.5439], ["N", 0.9987, 0.8317, 0.5444], ["N", 0.9981, 0.331, 0.5436], ["Ga", 0.1663, 0.6659, 0.5052], ["Ga", 0.3329, 0.0002, 0.5052], ["Ga", 0.1667, 0.1669, 0.5058], ["Ga", 0.3335, 0.4994, 0.5055], ["Ga", 0.5005, 0.8338, 0.5048], ["Ga", 0.4999, 0.3332, 0.5053], ["Ga", 0.6666, 0.6666, 0.5062], ["Ga", 0.833, 0.0007, 0.5055], ["Ga", 0.6677, 0.1672, 0.5058], ["Ga", 0.8325, 0.4996, 0.5054], ["Ga", 0.9995, 0.8329, 0.5055], ["Ga", 0.9995, 0.3326, 0.5052], ["N", 0.0, 0.5, 0.4926], ["N", 0.1667, 0.8333, 0.4926], ["N", 0.0, 0.0, 0.4926], ["N", 0.1667, 0.3333, 0.4926], ["N", 0.3333, 0.6667, 0.4926], ["N", 0.3333, 0.1667, 0.4926], ["N", 0.5, 0.5, 0.4926], ["N", 0.6667, 0.8333, 0.4926], ["N", 0.5, 0.0, 0.4926], ["N", 0.6667, 0.3333, 0.4926], ["N", 0.8333, 0.6667, 0.4926], ["N", 0.8333, 0.1667, 0.4926], ["Ga", 0.0, 0.5, 0.4538], ["Ga", 0.1667, 0.8333, 0.4538], ["Ga", 0.0, 0.0, 0.4538], ["Ga", 0.1667, 0.3333, 0.4538], ["Ga", 0.3333, 0.6667, 0.4538], ["Ga", 0.3333, 0.1667, 0.4538], ["Ga", 0.5, 0.5, 0.4538], ["Ga", 0.6667, 0.8333, 0.4538], ["Ga", 0.5, 0.0, 0.4538], ["Ga", 0.6667, 0.3333, 0.4538], ["Ga", 0.8333, 0.6667, 0.4538], ["Ga", 0.8333, 0.1667, 0.4538], ["N", 0.1667, 0.6667, 0.4411], ["N", 0.3333, 1.0, 0.4411], ["N", 0.1667, 0.1667, 0.4411], ["N", 0.3333, 0.5, 0.4411], ["N", 0.5, 0.8333, 0.4411], ["N", 0.5, 0.3333, 0.4411], ["N", 0.6667, 0.6667, 0.4411], ["N", 0.8333, 1.0, 0.4411], ["N", 0.6667, 0.1667, 0.4411], ["N", 0.8333, 0.5, 0.4411], ["N", 0.0, 0.8333, 0.4411], ["N", 1.0, 0.3333, 0.4411], ["Ga", 0.1667, 0.6667, 0.4022], ["Ga", 0.3333, 1.0, 0.4022], ["Ga", 0.1667, 0.1667, 0.4022], ["Ga", 0.3333, 0.5, 0.4022], ["Ga", 0.5, 0.8333, 0.4022], ["Ga", 0.5, 0.3333, 0.4022], ["Ga", 0.6667, 0.6667, 0.4022], ["Ga", 0.8333, 1.0, 0.4022], ["Ga", 0.6667, 0.1667, 0.4022], ["Ga", 0.8333, 0.5, 0.4022], ["Ga", 0.0, 0.8333, 0.4022], ["Ga", 1.0, 0.3333, 0.4022], ["N", 0.0, 0.5, 0.3895], ["N", 0.1667, 0.8333, 0.3895], ["N", 0.0, 0.0, 0.3895], ["N", 0.1667, 0.3333, 0.3895], ["N", 0.3333, 0.6667, 0.3895], ["N", 0.3333, 0.1667, 0.3895], ["N", 0.5, 0.5, 0.3895], ["N", 0.6667, 0.8333, 0.3895], ["N", 0.5, 0.0, 0.3895], ["N", 0.6667, 0.3333, 0.3895], ["N", 0.8333, 0.6667, 0.3895], ["N", 0.8333, 0.1667, 0.3895], ["Ga", 0.0, 0.5, 0.3507], ["Ga", 0.1667, 0.8333, 0.3507], ["Ga", 0.0, 0.0, 0.3507], ["Ga", 0.1667, 0.3333, 0.3507], ["Ga", 0.3333, 0.6667, 0.3507], ["Ga", 0.3333, 0.1667, 0.3507], ["Ga", 0.5, 0.5, 0.3507], ["Ga", 0.6667, 0.8333, 0.3507], ["Ga", 0.5, 0.0, 0.3507], ["Ga", 0.6667, 0.3333, 0.3507], ["Ga", 0.8333, 0.6667, 0.3507], ["Ga", 0.8333, 0.1667, 0.3507], ["N", 0.1667, 0.6667, 0.338], ["N", 0.3333, 1.0, 0.338], ["N", 0.1667, 0.1667, 0.338], ["N", 0.3333, 0.5, 0.338], ["N", 0.5, 0.8333, 0.338], ["N", 0.5, 0.3333, 0.338], ["N", 0.6667, 0.6667, 0.338], ["N", 0.8333, 1.0, 0.338], ["N", 0.6667, 0.1667, 0.338], ["N", 0.8333, 0.5, 0.338], ["N", 0.0, 0.8333, 0.338], ["N", 1.0, 0.3333, 0.338], ["H", 0.3333, 1.0, 0.3177], ["H", 0.1667, 0.1667, 0.3177], ["H", 0.3333, 0.5, 0.3177], ["H", 0.5, 0.8333, 0.3177], ["H", 0.6667, 0.6667, 0.3177], ["H", 0.6667, 0.1667, 0.3177], ["H", 0.8333, 0.5, 0.3177], ["H", 0.0, 0.8333, 0.3177], ["H", 1.0, 0.3333, 0.3177], ["Ga", 0.9956, 0.5, 0.9971], ["Ga", 0.17, 0.8363, 0.9982], ["Ga", 0.0034, 0.9997, 0.0032], ["Ga", 0.1707, 0.3378, 0.999], ["Ga", 0.3351, 0.6682, 0.999], ["Ga", 0.3356, 0.1691, 0.0011], ["Ga", 0.5005, 0.5045, 0.0007], ["Ga", 0.672, 0.8367, 0.0017], ["Ga", 0.5017, 0.002, 0.0021], ["Ga", 0.6661, 0.334, 0.0003], ["Ga", 0.832, 0.6642, 0.0001], ["Ga", 0.8366, 0.1641, 0.9981], ["N", 0.1652, 0.6663, 0.0106], ["N", 0.3326, 0.0005, 0.0138], ["N", 0.1695, 0.1713, 0.0128], ["N", 0.3337, 0.5027, 0.0132], ["N", 0.5022, 0.8338, 0.0125], ["N", 0.5014, 0.3374, 0.0128], ["N", 0.669, 0.6684, 0.0136], ["N", 0.8374, 0.0029, 0.014], ["N", 0.6728, 0.1693, 0.0121], ["N", 0.8337, 0.4998, 0.0129], ["N", 0.0015, 0.8296, 0.0124], ["N", 0.0009, 0.3354, 0.0105], ["Ga", 0.1659, 0.6664, 0.0503], ["Ga", 0.3323, 0.9995, 0.0519], ["Ga", 0.1677, 0.1685, 0.0516], ["Ga", 0.3332, 0.5004, 0.0515], ["Ga", 0.4998, 0.8327, 0.0515], ["Ga", 0.5005, 0.3343, 0.0515], ["Ga", 0.6672, 0.6666, 0.0518], ["Ga", 0.8335, 0.001, 0.0521], ["Ga", 0.6684, 0.1676, 0.0512], ["Ga", 0.8339, 0.5001, 0.0513], ["Ga", 0.0004, 0.8317, 0.0514], ["Ga", 0.0, 0.3339, 0.0503], ["N", 0.0, 0.5, 0.0642], ["N", 0.1667, 0.8333, 0.0642], ["N", 0.0, 0.0, 0.0642], ["N", 0.1667, 0.3333, 0.0642], ["N", 0.3333, 0.6667, 0.0642], ["N", 0.3333, 0.1667, 0.0642], ["N", 0.5, 0.5, 0.0642], ["N", 0.6667, 0.8333, 0.0642], ["N", 0.5, 0.0, 0.0642], ["N", 0.6667, 0.3333, 0.0642], ["N", 0.8333, 0.6667, 0.0642], ["N", 0.8333, 0.1667, 0.0642], ["Ga", 0.0, 0.5, 0.1031], ["Ga", 0.1667, 0.8333, 0.1031], ["Ga", 0.0, 0.0, 0.1031], ["Ga", 0.1667, 0.3333, 0.1031], ["Ga", 0.3333, 0.6667, 0.1031], ["Ga", 0.3333, 0.1667, 0.1031], ["Ga", 0.5, 0.5, 0.1031], ["Ga", 0.6667, 0.8333, 0.1031], ["Ga", 0.5, 0.0, 0.1031], ["Ga", 0.6667, 0.3333, 0.1031], ["Ga", 0.8333, 0.6667, 0.1031], ["Ga", 0.8333, 0.1667, 0.1031], ["N", 0.1667, 0.6667, 0.1158], ["N", 0.3333, 1.0, 0.1158], ["N", 0.1667, 0.1667, 0.1158], ["N", 0.3333, 0.5, 0.1158], ["N", 0.5, 0.8333, 0.1158], ["N", 0.5, 0.3333, 0.1158], ["N", 0.6667, 0.6667, 0.1158], ["N", 0.8333, 1.0, 0.1158], ["N", 0.6667, 0.1667, 0.1158], ["N", 0.8333, 0.5, 0.1158], ["N", 0.0, 0.8333, 0.1158], ["N", 1.0, 0.3333, 0.1158], ["Ga", 0.1667, 0.6667, 0.1546], ["Ga", 0.3333, 1.0, 0.1546], ["Ga", 0.1667, 0.1667, 0.1546], ["Ga", 0.3333, 0.5, 0.1546], ["Ga", 0.5, 0.8333, 0.1546], ["Ga", 0.5, 0.3333, 0.1546], ["Ga", 0.6667, 0.6667, 0.1546], ["Ga", 0.8333, 1.0, 0.1546], ["Ga", 0.6667, 0.1667, 0.1546], ["Ga", 0.8333, 0.5, 0.1546], ["Ga", 0.0, 0.8333, 0.1546], ["Ga", 1.0, 0.3333, 0.1546], ["N", 0.0, 0.5, 0.1673], ["N", 0.1667, 0.8333, 0.1673], ["N", 0.0, 0.0, 0.1673], ["N", 0.1667, 0.3333, 0.1673], ["N", 0.3333, 0.6667, 0.1673], ["N", 0.3333, 0.1667, 0.1673], ["N", 0.5, 0.5, 0.1673], ["N", 0.6667, 0.8333, 0.1673], ["N", 0.5, 0.0, 0.1673], ["N", 0.6667, 0.3333, 0.1673], ["N", 0.8333, 0.6667, 0.1673], ["N", 0.8333, 0.1667, 0.1673], ["Ga", 0.0, 0.5, 0.2062], ["Ga", 0.1667, 0.8333, 0.2062], ["Ga", 0.0, 0.0, 0.2062], ["Ga", 0.1667, 0.3333, 0.2062], ["Ga", 0.3333, 0.6667, 0.2062], ["Ga", 0.3333, 0.1667, 0.2062], ["Ga", 0.5, 0.5, 0.2062], ["Ga", 0.6667, 0.8333, 0.2062], ["Ga", 0.5, 0.0, 0.2062], ["Ga", 0.6667, 0.3333, 0.2062], ["Ga", 0.8333, 0.6667, 0.2062], ["Ga", 0.8333, 0.1667, 0.2062], ["N", 0.1667, 0.6667, 0.2189], ["N", 0.3333, 1.0, 0.2189], ["N", 0.1667, 0.1667, 0.2189], ["N", 0.3333, 0.5, 0.2189], ["N", 0.5, 0.8333, 0.2189], ["N", 0.5, 0.3333, 0.2189], ["N", 0.6667, 0.6667, 0.2189], ["N", 0.8333, 1.0, 0.2189], ["N", 0.6667, 0.1667, 0.2189], ["N", 0.8333, 0.5, 0.2189], ["N", 0.0, 0.8333, 0.2189], ["N", 1.0, 0.3333, 0.2189], ["H", 0.3333, 1.0, 0.2391], ["H", 0.1667, 0.1667, 0.2391], ["H", 0.3333, 0.5, 0.2391], ["H", 0.5, 0.8333, 0.2391], ["H", 0.6667, 0.6667, 0.2391], ["H", 0.6667, 0.1667, 0.2391], ["H", 0.8333, 0.5, 0.2391], ["H", 0.0, 0.8333, 0.2391], ["H", 1.0, 0.3333, 0.2391], ["O", 0.3492, 0.4056, 0.9094], ["Nb", 0.2779, 0.613, 0.6518], ["Nb", 0.9819, 0.9267, 0.7513], ["O", 0.2962, 0.8734, 0.8472], ["Nb", 0.8389, 0.9916, 0.6155], ["O", 0.0902, 0.7491, 0.6986], ["O", 0.7854, 0.8393, 0.6373], ["O", 0.3288, 0.1378, 0.9112], ["O", 0.7251, 0.6635, 0.8771], ["O", 0.3678, 0.6954, 0.591], ["O", 0.4809, 0.9829, 0.592], ["Nb", 0.6782, 0.1686, 0.6507], ["O", 0.9569, 0.9746, 0.5925], ["O", 0.4817, 0.042, 0.7676], ["O", 0.724, 0.3864, 0.7743], ["Nb", 0.8813, 0.1159, 0.7737], ["Nb", 0.6423, 0.1936, 0.7837], ["O", 0.8604, 0.6493, 0.594], ["O", 0.5927, 0.4568, 0.6411], ["O", 0.2056, 0.5295, 0.9136], ["O", 0.749, 0.1645, 0.7495], ["O", 0.1047, 0.56, 0.6321], ["O", 0.9485, 0.4918, 0.9609], ["O", 0.5454, 0.184, 0.8137], ["O", 0.05, 0.9429, 0.8864], ["Nb", 0.1759, 0.1332, 0.8924], ["O", 0.8488, 0.314, 0.6395], ["O", 0.2008, 0.8665, 0.9615], ["O", 0.9459, 0.1921, 0.7059], ["O", 0.6552, 0.0006, 0.6356], ["O", 0.8225, 0.9851, 0.7447], ["O", 0.1045, 0.0964, 0.7373], ["O", 0.8629, 0.1749, 0.5952], ["Nb", 0.3774, 0.0595, 0.8385], ["O", 0.1469, 0.2593, 0.872], ["O", 0.9964, 0.5797, 0.7436], ["O", 0.5236, 0.3563, 0.8806], ["O", 0.3275, 0.3668, 0.7467], ["O", 0.46, 0.662, 0.638], ["O", 0.9788, 0.5954, 0.804], ["Nb", 0.4775, 0.8465, 0.6126], ["O", 0.2932, 0.7795, 0.7421], ["O", 0.4905, 0.0132, 0.9663], ["Nb", 0.7683, 0.0964, 0.7149], ["Nb", 0.0212, 0.3512, 0.6183], ["O", 0.7206, 0.3236, 0.9118], ["O", 0.4297, 0.5566, 0.8654], ["O", 0.7927, 0.6883, 0.6786], ["O", 0.9558, 0.0023, 0.785], ["O", 0.6833, 0.1588, 0.6884], ["O", 0.9752, 0.4773, 0.5928], ["O", 0.1555, 0.5445, 0.8514], ["Zr", 0.2322, 0.4645, 0.8781], ["O", 0.5417, 0.1254, 0.8641], ["O", 0.6629, 0.8722, 0.5932], ["Nb", 0.3162, 0.515, 0.9407], ["O", 0.3441, 0.1736, 0.5931], ["O", 0.1293, 0.8852, 0.7596], ["O", 0.0135, 0.989, 0.9667], ["O", 0.8218, 0.8377, 0.922], ["Nb", 0.1573, 0.2067, 0.6606], ["O", 0.6199, 0.6685, 0.7389], ["Nb", 0.011, 0.6593, 0.612], ["Nb", 0.4936, 0.3172, 0.6127], ["O", 0.8554, 0.1292, 0.9623], ["O", 0.1496, 0.7949, 0.5926], ["O", 0.3352, 0.6596, 0.9625], ["O", 0.5442, 0.6274, 0.6853], ["O", 0.2835, 0.1244, 0.8574], ["O", 0.5357, 0.1889, 0.64], ["O", 0.5027, 0.5462, 0.9648], ["Nb", 0.9904, 0.812, 0.6792], ["O", 0.1632, 0.4799, 0.7267], ["O", 0.7698, 0.147, 0.7997], ["O", 0.7987, 0.6352, 0.9635], ["O", 0.666, 0.3473, 0.9639], ["O", 0.1431, 0.3558, 0.5931], ["O", 0.6395, 0.3253, 0.593], ["Nb", 0.6664, 0.6821, 0.9434], ["O", 0.3051, 0.2414, 0.6421], ["O", 0.0741, 0.0047, 0.6712], ["O", 0.2561, 0.7584, 0.798], ["O", 0.2583, 0.6456, 0.6863], ["Nb", 0.1637, 0.6459, 0.7212], ["O", 0.9824, 0.1554, 0.637], ["Nb", 0.1732, 0.3056, 0.7306], ["O", 0.2019, 0.3673, 0.9626], ["Nb", 0.7978, 0.4702, 0.9403], ["O", 0.9252, 0.6373, 0.9129], ["O", 0.6561, 0.5243, 0.9231], ["O", 0.0045, 0.7398, 0.6454], ["Nb", 0.535, 0.523, 0.8905], ["O", 0.1703, 0.3982, 0.6479], ["Nb", 0.5429, 0.2023, 0.8963], ["Zr", 0.6282, 0.6391, 0.65], ["O", 0.2227, 0.2878, 0.6936], ["O", 0.35, 0.1651, 0.9648], ["Nb", 0.8865, 0.5717, 0.7726], ["O", 0.4807, 0.0414, 0.9166], ["O", 0.3368, 0.801, 0.639], ["O", 0.5231, 0.6585, 0.9189], ["O", 0.6807, 0.9122, 0.7011], ["Nb", 0.2907, 0.8993, 0.7753], ["Nb", 0.3552, 0.0225, 0.947], ["Nb", 0.6892, 0.7453, 0.7092], ["O", 0.9929, 0.7025, 0.858], ["Nb", 0.9137, 0.7425, 0.8867], ["O", 0.037, 0.2703, 0.7631], ["Nb", 0.9031, 0.0119, 0.9437], ["Zr", 0.1321, 0.685, 0.8337], ["O", 0.7129, 0.8448, 0.9657], ["O", 0.2873, 0.0115, 0.8039], ["O", 0.8581, 0.7167, 0.7685], ["O", 0.0479, 0.126, 0.9194], ["O", 0.4889, 0.4638, 0.5936], ["O", 0.9062, 0.8366, 0.7167]]}, "definitions": "The barrier for holes is the channel's valence edge less the insulator's, and that for electrons is the insulator's conduction edge less the channel's. By our own rule, the glass's valence edge passes over one filled level for every 20 anions, which in oxides usually puts it 0.2 to 0.7 eV under the highest, and with nitrogen can put it further. Its conduction edge passes over up to as many empty levels that are spread over fewer than ten atoms.", "run_times": ["r²SCAN and HSE06 on the channel's crystal (4 atoms): 11 s on 16 vCPUs (Intel Xeon).", "melt, quench and vibrations of the glass with PET-MAD, 6 runs (100 atoms): 1,898 to 2,114 s each on 4 vCPUs (AMD EPYC).", "r²SCAN relaxation of the glass in the DFT code, 6 runs (100 atoms): 199 to 458 s each on 16 vCPUs (AMD EPYC).", "levels of the glass in the DFT code, once with HSE06 and twice with dielectric-dependent PBE0, 6 runs (100 atoms): 321 to 491 s each on 16 vCPUs (AMD EPYC, Intel Xeon).", "melt and quench of the insulator on the channel with PET-MAD, 10 runs (284 atoms): 733 to 1,708 s each on 16 vCPUs (AMD EPYC, Intel Xeon).", "r²SCAN relaxation of the stack in the DFT code, 10 runs (374 atoms): 460 to 1,990 s each on 16 vCPUs (Intel Xeon)."]}